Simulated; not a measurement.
{"formula": "Zr2RuAg", "space_group": "P4/mmm", "property": "relaxed structure and formation energy", "method": {"name": "r²SCAN", "program": "dft", "known_error": "On alloys and other crystals with few anions or none in our tests, it missed measured formation enthalpies by 0.05 eV per atom and volumes by 1.5% on average. Its competing phases and elements may have used any of our builds. Put on one zero, their energies agreed within 0.13 meV per atom in nine of ten, but about one magnetic run in fifty ended in another state."}, "notes": ["A learned potential took the relaxation's first steps, and DFT finished it. No distortion of lower symmetry was looked for, except any that an order of spins or orbitals brings, so the crystal may be unstable against one.", "The hull is built from a list of measured and predicted phases of these elements, in the same method. Most of those were relaxed by a learned potential and then loosely by DFT, which in a few left the potential's cell as it was.", "In our tests the cohesive energies of 22 transition metals missed by 0.4 eV per atom on average, and a compound carries its elements' errors in proportion.", "The states at the Fermi level are averaged over about 0.1 eV.", "The formation energy is relative to ω-Zr (lower in r²SCAN than its usual form), hcp Ru and fcc Ag.", "Our list of phases has no other structure of this formula, so none was compared."], "structure": {"cell": {"a": 3.226, "c": 7.215}, "sites": [["Zr", "2g", 0, 0, 0.2278], ["Ru", "1c", 0.5, 0.5, 0], ["Ag", "1d", 0.5, 0.5, 0.5]], "relaxed_in": "r²SCAN", "before_relaxation": {"source": "a calculated one from the Alexandria database", "space_group": "P4/mmm", "cell": {"a": 3.24, "c": 7.279}, "sites": [["Zr", "2g", 0, 0, 0.227], ["Ru", "1c", 0.5, 0.5, 0], ["Ag", "1d", 0.5, 0.5, 0.5]]}}, "values": {"formation_energy_eV_per_atom": -0.321, "energy_above_hull_meV_per_atom": 100, "cohesive_energy_eV_per_atom": 5.46, "band_gap_eV": 0.0, "states_at_fermi_level_per_eV_per_atom": 0.85, "unenhanced_sommerfeld_coefficient_mJ_per_K2_per_mol_of_atoms": 2.0, "density_g_per_cm3": 8.65, "volume_Å3_per_atom": 18.77, "magnetic_order": "none", "dimensions_of_bonding": 3, "is_polar": false, "nearest_neighbours_Å": {"Zr–Ru": 2.81, "Zr–Ag": 3.01}, "neighbours": {"Zr": "4 Ru at 2.81 Å, 4 Ag at 3.01 Å and 5 Zr (4 at 3.23 and 1 at 3.29 Å)", "Ru": "8 Zr at 2.81 Å and 4 Ru at 3.23 Å", "Ag": "8 Zr at 3.01 Å and 4 Ag at 3.23 Å"}, "shortest_distances_of_other_pairs_Å": {"Ru–Ag": 3.61}, "lowest_mixture_of_other_formulas": [{"formula": "ZrAg", "space_group": "P4/nmm", "share_of_atoms": 0.5, "formation_energy_eV_per_atom": -0.123, "structure_is_from": "the Materials Project"}, {"formula": "ZrRu", "space_group": "Pm-3m", "share_of_atoms": 0.5, "formation_energy_eV_per_atom": -0.72, "structure_is_from": "the Materials Project"}], "energy_above_that_mixture_meV_per_atom": 100}, "notes_on_the_results": {"notes": ["No lower state came from starting with parallel or opposed spins."]}, "run_times": {"relaxation_and_ground_state": ["The learned potential PET-MAD, first guess at the structure, which DFT may not use (4 atoms): 19 s on 4 vCPUs (AMD EPYC).", "r²SCAN single point, 12 runs: from 6 s (4 atoms, 432 k-points, light settings) to 29 s (8 atoms, 243 k-points, spin-polarised, light settings) on 4 vCPUs, summing to 2.5 min.", "r²SCAN relaxation (4 atoms, 486 k-points, 6 steps): 13 s on 4 vCPUs (Intel Xeon).", "r²SCAN relaxation (4 atoms, 2,700 k-points, 8 steps): 21 s on 16 vCPUs (Intel Xeon).", "r²SCAN single point with band energies (4 atoms, 576 k-points, bands at 270 k-points): 33 s on 4 vCPUs (Intel Xeon).", "Together these used 20 vCPU-minutes."]}}